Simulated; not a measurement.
{"formula": "GdBiO3", "space_group": "R-3", "property": "Raman spectrum", "method": {"name": "harmonic modes at Γ, from force constants by displacements in r²SCAN, and Raman tensors by perturbation theory in PBEsol, with Placzek's formula for a powder's areas at 532 nm and 300 K, off resonance", "program": "The DFT code, with our own scripts for the modes, their symmetries and their areas", "known_error": "In our tests on 11 magnets with a gap, ten of them with a U, half of 62 measured Raman lines were met within 1.2%, and nine in ten within 3.8%."}, "notes": ["Strongest means of largest area. Widths aren't calculated, and a narrow line may stand taller.", "At third order the DFT code takes a magnet only in a GGA without a U, whose gap is usually far too narrow, and the response may then be several times too large. So the lines' areas, the permittivity and any longitudinal frequency are unsettled, and nothing that rests on them counts as a value.", "Only a few kinds of bond are examined in naming a mode's motion, so it may also stretch others.", "Scattering by magnons is left out.", "The vibrations are calculated without spin–orbit coupling, which can shift them with such heavy atoms.", "The remaining notes are on the crystal's structure and ground state.", "With spin–orbit coupling a gap in r²SCAN is usually too narrow, so it needn't be nearer the real one than the gap without.", "r²SCAN can choose the wrong magnetic order, or give one to a crystal that really has none."], "caution": "Some of these results are doubtful; see the notes after them.", "structure": {"cell": {"a": 6.103, "c": 14.778}, "sites": [["Gd", "6c", 0, 0, 0.1365], ["Bi", "6c", 0, 0, 0.3562], ["O", "18f", 0.0405, 0.2867, 0.7454]], "relaxed_in": "r²SCAN", "starting_structure": "a calculated one from the Alexandria database"}, "values": {"lines_allowed_by_symmetry": 10, "strongest_line_cm-1": null, "strongest_line_percent_of_area": null, "strongest_line_efficiency_1e-9_per_cm_per_sr": null, "total_efficiency_1e-9_per_cm_per_sr": null, "lines": [{"frequency_cm-1": 104, "symmetry": "Eg", "area_percent_of_strongest": null, "kinetic_energy_and_motion": "Bi 78%, Gd 19%"}, {"frequency_cm-1": 105, "symmetry": "Ag", "area_percent_of_strongest": null, "kinetic_energy_and_motion": "Bi 76%, Gd 23%"}, {"frequency_cm-1": 146, "symmetry": "Ag", "area_percent_of_strongest": null, "kinetic_energy_and_motion": "Gd 76%, Bi 23%"}, {"frequency_cm-1": 167, "symmetry": "Eg", "area_percent_of_strongest": null, "kinetic_energy_and_motion": "Gd 77%, Bi 19%"}, {"frequency_cm-1": 204, "symmetry": "Ag", "area_percent_of_strongest": null, "kinetic_energy_and_motion": "O 100%; stretches Bi–O"}, {"frequency_cm-1": 261, "symmetry": "Eg", "area_percent_of_strongest": null, "kinetic_energy_and_motion": "O 96%"}, {"frequency_cm-1": 316, "symmetry": "Eg", "area_percent_of_strongest": null, "kinetic_energy_and_motion": "O 98%; stretches Gd–O and Bi–O"}, {"frequency_cm-1": 408, "symmetry": "Ag", "area_percent_of_strongest": null, "kinetic_energy_and_motion": "O 100%; stretches Gd–O"}, {"frequency_cm-1": 437, "symmetry": "Eg", "area_percent_of_strongest": null, "kinetic_energy_and_motion": "O 99%; stretches Bi–O and Gd–O"}, {"frequency_cm-1": 551, "symmetry": "Ag", "area_percent_of_strongest": null, "kinetic_energy_and_motion": "O 99%; stretches Bi–O and Gd–O"}], "optical_modes_by_where_symmetry_allows_them": {"Raman": "5Ag + 5Eg", "infrared": "4Au + 4Eu"}, "mean_electronic_permittivity_in_PBEsol": null}, "ground_state": {"method": "r²SCAN", "program": "dft", "energy_above_hull_meV_per_atom": 81, "magnetic_order": "antiferromagnetic"}, "notes_on_the_results": {"notes": ["By the unsettled areas, the line of largest area, at 105 cm⁻¹ and of symmetry Ag, has an efficiency of 814 × 10⁻⁹ per cm and steradian, and 27% of the area of all the lines. Together, they have 3070 × 10⁻⁹ per cm and steradian.", "The line at 437 cm⁻¹ is 70% as strong as the strongest, so the calculation's error could make them change places.", "A spectrum might not resolve the strongest and the line at 103.6 cm⁻¹. As one line, they would have an efficiency of 1289 × 10⁻⁹ per cm and steradian, but only vibrations that symmetry makes equal count as one line here.", "In the vibration at 105 cm⁻¹, with the largest move of an atom taken as 0.1 Å, the first-order changes of length include −0.05 to +0.06 Å for Bi–O (2.22 to 2.57 Å long) and −0.03 to +0.04 Å for Gd–O (2.27 to 2.40 Å long).", "With a least direct gap of only 2.57 eV in PBEsol, the Raman strengths are rough, and in our test a gap of 1.2 eV gave ZnO the wrong strongest line. They grow fast as a gap narrows, so any error in the gap shows in them, and a laser of 2.33 eV that is near the real gap, or above it, gives other strengths, by resonance.", "A separate calculation of its harmonic spectrum, by frozen waves, found no imaginary mode at its own wavevectors.", "The remaining notes are on the crystal's structure and ground state.", "Without spin–orbit coupling, a wide gap in r²SCAN of an oxide of Bi is typically within about 10% of the measured edge of absorption."]}, "run_times": {"this_property": ["r²SCAN finite-difference Γ-point phonons with their ground state (10 atoms, 4×4×4 k-mesh, spin-polarised): 4.6 min on 4 vCPUs (AMD EPYC 9R45).", "PBEsol single point, 3 runs (10 atoms, spin-polarised): from 12 s (4×4×4 k-mesh) to 28 s (6×6×6 k-mesh) on 4 vCPUs (Intel Xeon), summing to 52 s.", "PBEsol DFPT Raman tensors and χ⁽²⁾ with their ground state (10 atoms, 4×4×4 k-mesh, 4×4×4 k-mesh for the field's response in a reduced basis, spin-polarised): 6.1 min on 16 vCPUs (Intel Xeon).", "PBEsol single point with band energies (10 atoms, 6×6×6 k-mesh, bands at 80 k-points, spin-polarised): 12 s on 16 vCPUs (Intel Xeon).", "PBEsol single point with band energies (10 atoms, 6×6×6 k-mesh, bands at 12 k-points, spin-polarised): 21 s on 4 vCPUs (Intel Xeon).", "Together these used 2.1 vCPU-hours."]}}